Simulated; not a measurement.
{"formula": "CaSnVO5", "space_group": "C2/c", "property": "infrared spectrum", "method": {"name": "r²SCAN+U (U = 1 eV on V), from the harmonic vibrations at Γ and the Born charges, with those charges from Berry phases, and with the electronic permittivity in HSE06", "program": "dft", "known_error": "In our tests of r²SCAN on 200 measured infrared and Raman lines of 41 crystals, half of the frequencies were within 1.6% and nine in ten within 7%, soft ones worst, but no intensity was compared with a measurement; none of those tests was on a magnet."}, "notes": ["In our tests HSE06's electronic permittivity was 5% below the measured one in MnO, and 7 to 25% below PBEsol+U's in four oxides.", "By symmetry, the optical modes are 9Ag + 12Bg, seen in Raman spectra alone; and 11Au + 13Bu, seen in infrared spectra alone.", "Only a few kinds of bond are examined in naming a mode's motion, so it may also stretch others.", "The lines are at their harmonic, transverse frequencies, and a negative one is imaginary. Stability away from Γ wasn't calculated. Intensities are areas, averaged over directions and for a mole of the formula as it's written. A relative one has the largest as 100, and is null where symmetry forbids the line. Brackets give the direction of the field that is absorbed. Only the main shares of the kinetic energy are given.", "The values leave out spin–orbit coupling.", "The remaining notes are on the crystal's structure and ground state.", "r²SCAN+U can choose the wrong magnetic order, or give one to a crystal that really has none.", "A U can give moments to a compound with one d electron that really has none, as it does the metal SrVO₃, and VO₂, whose ions really pair."], "caution": "Some of these results are doubtful; see the notes after them.", "values": {"infrared_active_lines": 24, "strongest_line_cm-1": 706, "its_intensity_km_per_mol": 1294, "total_intensity_km_per_mol": 7250, "highest_polar_longitudinal_frequency_cm-1": 854, "lines": [{"frequency_cm-1": -19, "symmetry": "Bg", "relative_intensity": null, "raman_active": true, "kinetic_energy": "Ca 66%, O 32%"}, {"frequency_cm-1": 54, "symmetry": "Bu (⊥ b)", "relative_intensity": 15, "raman_active": false, "kinetic_energy": "Ca 78%"}, {"frequency_cm-1": 103, "symmetry": "Bg", "relative_intensity": null, "raman_active": true, "kinetic_energy": "O 51%, Ca 35%"}, {"frequency_cm-1": 106, "symmetry": "Bu (⊥ b)", "relative_intensity": 1, "raman_active": false, "kinetic_energy": "Sn 55%, O 31%"}, {"frequency_cm-1": 125, "symmetry": "Au (∥ b)", "relative_intensity": 0, "raman_active": false, "kinetic_energy": "Sn 56%, O 34%"}, {"frequency_cm-1": 131, "symmetry": "Ag", "relative_intensity": null, "raman_active": true, "kinetic_energy": "O 57%, V 23%, Ca 19%"}, {"frequency_cm-1": 132, "symmetry": "Bg", "relative_intensity": null, "raman_active": true, "kinetic_energy": "O 66%, V 26%"}, {"frequency_cm-1": 172, "symmetry": "Bu (⊥ b)", "relative_intensity": 9, "raman_active": false, "kinetic_energy": "O 33%, V 26%, Sn 25%"}, {"frequency_cm-1": 187, "symmetry": "Bg", "relative_intensity": null, "raman_active": true, "kinetic_energy": "V 39%, O 37%, Ca 24%"}, {"frequency_cm-1": 200, "symmetry": "Bu (⊥ b)", "relative_intensity": 19, "raman_active": false, "kinetic_energy": "O 60%, Sn 21%, V 17%"}, {"frequency_cm-1": 212, "symmetry": "Bu (⊥ b)", "relative_intensity": 4, "raman_active": false, "kinetic_energy": "Ca 42%, O 42%"}, {"frequency_cm-1": 217, "symmetry": "Au (∥ b)", "relative_intensity": 7, "raman_active": false, "kinetic_energy": "Sn 50%, Ca 27%, O 23%"}, {"frequency_cm-1": 224, "symmetry": "Bg", "relative_intensity": null, "raman_active": true, "kinetic_energy": "Ca 58%, O 22%, V 20%"}, {"frequency_cm-1": 229, "symmetry": "Au (∥ b)", "relative_intensity": 21, "raman_active": false, "kinetic_energy": "O 58%, Sn 41%"}, {"frequency_cm-1": 239, "symmetry": "Bu (⊥ b)", "relative_intensity": 12, "raman_active": false, "kinetic_energy": "O 38%, Sn 24%, V 24%"}, {"frequency_cm-1": 243, "symmetry": "Ag", "relative_intensity": null, "raman_active": true, "kinetic_energy": "Ca 58%, O 31%"}, {"frequency_cm-1": 246, "symmetry": "Bu (⊥ b)", "relative_intensity": 21, "raman_active": false, "kinetic_energy": "O 64%, Sn 30%"}, {"frequency_cm-1": 268, "symmetry": "Ag", "relative_intensity": null, "raman_active": true, "kinetic_energy": "O 69%, V 16%"}, {"frequency_cm-1": 273, "symmetry": "Bg", "relative_intensity": null, "raman_active": true, "kinetic_energy": "O 74%, V 23%"}, {"frequency_cm-1": 275, "symmetry": "Au (∥ b)", "relative_intensity": 2, "raman_active": false, "kinetic_energy": "O 47%, Sn 26%, V 26%"}, {"frequency_cm-1": 288, "symmetry": "Au (∥ b)", "relative_intensity": 13, "raman_active": false, "kinetic_energy": "Ca 44%, Sn 33%, O 22%"}, {"frequency_cm-1": 291, "symmetry": "Bu (⊥ b)", "relative_intensity": 39, "raman_active": false, "kinetic_energy": "O 76%"}, {"frequency_cm-1": 330, "symmetry": "Bg", "relative_intensity": null, "raman_active": true, "kinetic_energy": "O 90%"}, {"frequency_cm-1": 333, "symmetry": "Ag", "relative_intensity": null, "raman_active": true, "kinetic_energy": "O 93%"}, {"frequency_cm-1": 373, "symmetry": "Au (∥ b)", "relative_intensity": 13, "raman_active": false, "kinetic_energy": "O 89%"}, {"frequency_cm-1": 386, "symmetry": "Bu (⊥ b)", "relative_intensity": 6, "raman_active": false, "kinetic_energy": "O 75%"}, {"frequency_cm-1": 396, "symmetry": "Au (∥ b)", "relative_intensity": 7, "raman_active": false, "kinetic_energy": "O 70%, Sn 22%"}, {"frequency_cm-1": 400, "symmetry": "Bg", "relative_intensity": null, "raman_active": true, "kinetic_energy": "O 89%"}, {"frequency_cm-1": 405, "symmetry": "Ag", "relative_intensity": null, "raman_active": true, "kinetic_energy": "O 97%"}, {"frequency_cm-1": 425, "symmetry": "Ag", "relative_intensity": null, "raman_active": true, "kinetic_energy": "O 89%"}, {"frequency_cm-1": 428, "symmetry": "Au (∥ b)", "relative_intensity": 12, "raman_active": false, "kinetic_energy": "O 77%"}, {"frequency_cm-1": 437, "symmetry": "Bu (⊥ b)", "relative_intensity": 17, "raman_active": false, "kinetic_energy": "O 67%, V 21%"}, {"frequency_cm-1": 446, "symmetry": "Bg", "relative_intensity": null, "raman_active": true, "kinetic_energy": "O 89%"}, {"frequency_cm-1": 500, "symmetry": "Ag", "relative_intensity": null, "raman_active": true, "kinetic_energy": "O 93%"}, {"frequency_cm-1": 503, "symmetry": "Au (∥ b)", "relative_intensity": 37, "raman_active": false, "kinetic_energy": "O 83%"}, {"frequency_cm-1": 601, "symmetry": "Bg", "relative_intensity": null, "raman_active": true, "kinetic_energy": "O 80%, V 20%", "motion": "stretches V–O"}, {"frequency_cm-1": 613, "symmetry": "Bu (⊥ b)", "relative_intensity": 97, "raman_active": false, "kinetic_energy": "O 80%, V 19%", "motion": "stretches V–O"}, {"frequency_cm-1": 640, "symmetry": "Bg", "relative_intensity": null, "raman_active": true, "kinetic_energy": "O 85%, V 15%"}, {"frequency_cm-1": 688, "symmetry": "Ag", "relative_intensity": null, "raman_active": true, "kinetic_energy": "O 69%, V 31%", "motion": "stretches V–O"}, {"frequency_cm-1": 706, "symmetry": "Au (∥ b)", "relative_intensity": 100, "raman_active": false, "kinetic_energy": "O 72%, V 28%", "motion": "stretches V–O"}, {"frequency_cm-1": 714, "symmetry": "Bu (⊥ b)", "relative_intensity": 97, "raman_active": false, "kinetic_energy": "O 83%", "motion": "stretches V–O"}, {"frequency_cm-1": 758, "symmetry": "Bu (⊥ b)", "relative_intensity": 9, "raman_active": false, "kinetic_energy": "O 85%", "motion": "stretches V–O"}, {"frequency_cm-1": 798, "symmetry": "Ag", "relative_intensity": null, "raman_active": true, "kinetic_energy": "O 100%", "motion": "stretches V–O"}, {"frequency_cm-1": 803, "symmetry": "Au (∥ b)", "relative_intensity": 1, "raman_active": false, "kinetic_energy": "O 98%", "motion": "stretches V–O"}, {"frequency_cm-1": 826, "symmetry": "Bg", "relative_intensity": null, "raman_active": true, "kinetic_energy": "O 85%", "motion": "stretches V–O"}]}, "structure": {"cell": {"a": 6.693, "b": 9.251, "c": 7.298, "beta": 112.14}, "sites": [["Ca", "4e", 0, 0.3305, 0.25], ["Sn", "4a", 0, 0, 0], ["V", "4e", 0, 0.6768, 0.25], ["O", "4e", 0, 0.0856, 0.25], ["O", "8f", 0.111, 0.2045, 0.6177], ["O", "8f", 0.1743, 0.4462, 0.9252]], "relaxed_in": "r²SCAN+U (U = 1 eV on V)", "starting_structure": "a calculated one from the Alexandria database"}, "ground_state": {"method": "r²SCAN+U", "program": "dft", "energy_above_hull_meV_per_atom": 52, "magnetic_order": "antiferromagnetic"}, "notes_on_the_results": {"notes": ["The second strongest line, at 613 cm⁻¹, is 97% as strong as the strongest, so a small error could make them change places.", "The Born charges, as means over directions and each element's atoms, are 2.56 for Ca, 4.58 for Sn, 3.90 for V and −2.21 for O. A line's dipole needn't follow from the mean Born charges, since their principal values run from 3.67 to 5.34 for Sn and from −3.83 to −1.29 for O.", "The lowest vibration at Γ, at 19i cm⁻¹, is too near zero to tell whether the crystal would distort."]}, "run_times": {"this_property": ["r²SCAN+U finite-difference Γ-point phonons with their ground state, 2 runs (16 atoms, spin-polarised): 14 min (120 k-points) and 71 min (512 k-points) on 16 vCPUs (Intel Xeon).", "r²SCAN+U single point with Berry-phase polarisation, 28 runs (16 atoms, 245 k-points, spin-polarised): 19 s to 2.1 min each on 16 vCPUs, summing to 25 min.", "HSE06 single point (16 atoms, 45 k-points, spin-polarised): 9.8 min on 16 vCPUs (Intel Xeon).", "HSE06 DFPT permittivity and Born charges with their ground state (16 atoms, 45 k-points, further k-points of its own for the field's response, spin-polarised): 6.4 min on 32 vCPUs (Intel Xeon).", "Together these used 35 vCPU-hours."]}}